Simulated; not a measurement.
{"series": "Loss of Cl from BClₙ as a radical, in the gas", "what_changes": "the number of ligands, n", "about": "These values are gathered from the members' own records, and the series may have further members that aren't given here. A pair of members is compared in the methods that have both. The methods disagree on it if two put it in opposite orders, each by more than any stated margin, and it's otherwise too close to tell if one is within that margin. Signs are counted likewise. A percentage is null where the mean size is within the margin. Agreement between methods doesn't show that they're right.", "quantities": [{"quantity": "the reaction's enthalpy at 298 K, in kJ/mol", "methods_and_checks": ["Single points, in Gaussian bases, on PBE0-D3(BJ) structures, with shared vibrational and spin–orbit terms. CCSD(T) is in a triple-zeta basis, with MP2's correction to quadruple zeta. A member may never have been made. The check that follows covers only the members that are marked as within it. On 36 measured main-group bond enthalpies (nearly all to H, halogens or alkyls, and none of them to Ga or In), ωB97M-V is off by a mean of 10 kJ/mol (3.1%), and passes the marks that were set beforehand."], "members": [{"member": "BCl3", "ωB97M-V": 503.8, "PBE0-D3(BJ)": 488.6, "r²SCAN-D4": 481.4, "ωB97M(2)": 497.6, "CCSD(T)": 488.1}, {"member": "BCl2", "ωB97M-V": 330.9, "PBE0-D3(BJ)": 368.8, "r²SCAN-D4": 380.8, "ωB97M(2)": 337.0, "CCSD(T)": 320.1}, {"member": "BCl", "ωB97M-V": 520.0, "PBE0-D3(BJ)": 510.9, "r²SCAN-D4": 511.6, "ωB97M(2)": 512.6, "CCSD(T)": 500.6}], "agreement": {"margin": 4.0, "all methods": {"on_each_member's_sign": {"agree": 3, "disagree": 0}, "on_each_pair's_order": {"agree": 3, "disagree": 0}}, "PBE0-D3(BJ) against ωB97M-V": {"on_each_member's_sign": {"agree": 3, "disagree": 0}, "on_each_pair's_order": {"agree": 3, "disagree": 0}, "mean_difference": 4.53, "mean_absolute_difference_as_percent_of_the_mean_size": 4.6, "mean_absolute_difference_in_changes_between_members_as_percent_of_their_mean_size": 28.1}, "r²SCAN-D4 against ωB97M-V": {"on_each_member's_sign": {"agree": 3, "disagree": 0}, "on_each_pair's_order": {"agree": 3, "disagree": 0}, "mean_difference": 6.37, "mean_absolute_difference_as_percent_of_the_mean_size": 6.0, "mean_absolute_difference_in_changes_between_members_as_percent_of_their_mean_size": 38.2}, "ωB97M(2) against ωB97M-V": {"on_each_member's_sign": {"agree": 3, "disagree": 0}, "on_each_pair's_order": {"agree": 3, "disagree": 0}, "mean_difference": -2.5, "mean_absolute_difference_as_percent_of_the_mean_size": 1.5, "mean_absolute_difference_in_changes_between_members_as_percent_of_their_mean_size": 7.1}, "CCSD(T) against ωB97M-V": {"on_each_member's_sign": {"agree": 3, "disagree": 0}, "on_each_pair's_order": {"agree": 3, "disagree": 0}, "mean_difference": -15.3, "mean_absolute_difference_as_percent_of_the_mean_size": 3.4, "mean_absolute_difference_in_changes_between_members_as_percent_of_their_mean_size": 4.5}}}, {"quantity": "the length of the bond that breaks, in Å", "methods_and_checks": ["Relaxed in PBE0-D3(BJ), in the DFT code. On 33 measured gas-phase bond lengths, PBE0-D3(BJ) is off by a mean of 0.009 Å (0.5%), and passes the marks that were set beforehand."], "members": [{"member": "BCl3", "PBE0-D3(BJ)": 1.737}, {"member": "BCl2", "PBE0-D3(BJ)": 1.719}, {"member": "BCl", "PBE0-D3(BJ)": 1.717}]}]}